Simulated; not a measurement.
{"formula": "TiNb3V8", "space_group": "P3m1", "property": "optical response and colour of a metal", "method": {"name": "r²SCAN", "program": "dft", "known_error": "In our tests on 21 metals, its reflectance near 633 nm missed the measured one by 4 percentage points in the median, but by 19 to 28 in copper, TiN and AuAl₂, and in an earlier test by 38 in VN."}, "notes": ["The spectrum is that of independent particles, without local fields or spin–orbit coupling. The free electrons' damping isn't calculated, but taken as 0.1 eV. The transitions between bands are smeared by 0.1 eV, and their lifetimes, which would smooth peaks and dips, are left out.", "A reflectance is a flat surface's at normal incidence, and the colour is that of its mirror reflection in daylight. They and ε are means over polarisations. The film is free-standing and has that mean ε, and the sunlight is AM1.5G. The sphere is far smaller than the wavelength, and a value for a range is a mean over photon energy.", "The lowest plasmon is taken as the first energy at which ε₁ rises through zero with an ε₂ under 2, or under 5 if that zero is sharp. The strongest peak of energy loss can lie far higher. Over 8 eV ε₁ often grazes zero, so the plasmon can be many eV wide, and another zero could have counted. Its energy hasn't been tested against measurement."], "values": {"unscreened_plasma_energy_of_free_electrons_eV": 2.56, "least_unscreened_plasma_energy_over_polarisations_eV": 2.25, "polarisation_of_plasmon_and_onset": "across c", "lowest_plasmon_eV": 10.18, "interband_onset_eV": null, "reflectance_percent": {"450 nm": 60, "550 nm": 65, "633 nm": 64, "650 nm": 64}, "permittivity_at_633_nm": {"ε1": -0.08, "ε2": 38}, "interband_ε2": {"0.5 eV": 87, "0.75 eV": 60, "1 eV": 51, "1.25 eV": 44, "1.5 eV": 44, "2 eV": 38, "3 eV": 20, "5 eV": 11}, "plasmonic_quality_−ε1/ε2_at_633_nm": 0.0, "colour_CIELAB": {"L*": 84, "a*": -2, "b*": 3, "C*": 4}, "sunlight_absorbed_by_an_opaque_piece_percent": 36, "daylight_through_a_10_nm_film_percent": 12, "width_of_hyperbolic_range_eV": 0.0, "absorption_of_a_small_sphere_in_water_um2_per_um3": {"400 to 700 nm": 9.8, "700 to 1350 nm": 3.1}, "mean_interband_ε2_from_800_to_2500_nm": 54}, "structure": {"cell": {"a": 5.069, "c": 8.062}, "sites": [["Ti", "1a", 0, 0, 0], ["Nb", "1a", 0, 0, 0.374], ["Nb", "1b", "1/3", "2/3", 0.499], ["Nb", "1b", "1/3", "2/3", 0.8763], ["V", "1c", "2/3", "1/3", 0.4366], ["V", "1c", "2/3", "1/3", 0.9376], ["V", "3d", 0.4969, 0.5031, 0.1861], ["V", "3d", 0.8365, 0.1635, 0.6881]], "relaxed_in": "r²SCAN", "starting_structure": "a calculated one from the Open Quantum Materials Database"}, "ground_state": {"method": "r²SCAN", "program": "dft", "energy_above_hull_meV_per_atom": 21, "magnetic_order": "none"}, "notes_on_the_results": {"notes": ["The free electrons' plasma energy is 2.56 eV (2.7 across c and 2.3 along c). The plasmon is given for light polarised across c, where the crystal conducts best. That polarisation's ε₁ first rises through zero at 0.78 eV, but with an ε₂ of 55 that is too damped to count as a plasmon. The lowest zero that is sharp, or has little loss, is the plasmon at 10.18 eV.", "Up to 8 eV, the mean ε₂ of the transitions between bands has a local peak of 24 at 4.3 eV. For light polarised across c, the ε₂ of the transitions between bands is already over 1 at 0.3 eV, the lowest energy that is looked at, so no onset is given. A clear window, in which it stays under 1 just above the plasmon, is looked for only where the plasmon lies under 5 eV.", "Between 0.5 and 5 eV, a small sphere of it in water absorbs with its most prominent peak at 3.80 eV, where its cross-section for each volume is 23 μm² per μm³ and ε is −1.7 + 18i for the polarisation that absorbs most. By 5 eV that cross-section has risen further, to 31. The sphere's plasmon needs ε₁ near −3.5 and a small ε₂.", "From 0.42 eV to 0.77 eV, ε₁ is negative for one polarisation and positive for another, and that is the widest of several such stretches. But to count as hyperbolic it has to be larger in size than ε₂ in both, and no such range is 0.05 eV wide. Within that stretch it comes nearest at 0.52 eV, where ε is −32 + 85i across c and 15 + 96i along c."]}, "run_times": {"this_property": ["r²SCAN single point with independent-particle optics (12 atoms, 450 k-points, 194 bands, k·p interpolation between the k-points): 93 s on 4 vCPUs (AMD EPYC)."]}}